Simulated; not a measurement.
{"formula": "Ca2IrO4", "space_group": "Pbca", "property": "altermagnetism and spin splitting", "method": {"name": "r²SCAN", "program": "dft", "known_error": "Its classing of a given order agreed with a second analysis for all 137 antiferromagnets in our tests, so it is as sure as the calculated order and structure."}, "notes": ["These values belong to the calculated collinear order, which may well not be the real one, and another order would have others.", "In the calculated order, spins are opposed in half of the Ir–Ir pairs at 3.81 Å and in all at 5.21 Å. The real crystal's pattern can be another.", "The values leave out spin–orbit coupling.", "The remaining notes are on the crystal's structure and ground state.", "With spin–orbit coupling a gap in r²SCAN is usually too narrow, so it needn't be nearer the real one than the gap without.", "r²SCAN can choose the wrong magnetic order, or give one to a crystal that really has none."], "caution": "Some of these results are doubtful; see the notes after them.", "values": {"is_altermagnet": false, "largest_spin_moment_within_a_sphere_μB": 0.36, "best_other_order_less_best_altermagnet_meV_per_magnetic_atom": -0.4}, "structure": {"cell": {"a": 5.211, "b": 5.573, "c": 12.148}, "sites": [["Ca", "8c", 0.0046, 0.0602, 0.3475], ["Ir", "4a", 0, 0, 0], ["O", "8c", 0.0561, 0.0211, 0.8338], ["O", "8c", 0.1811, 0.1923, 0.5272]], "relaxed_in": "r²SCAN", "starting_structure": "a calculated one from the Alexandria database"}, "ground_state": {"method": "r²SCAN", "program": "dft", "energy_above_hull_meV_per_atom": 51, "magnetic_order": "antiferromagnetic"}, "notes_on_the_results": {"notes": ["It isn't an altermagnet, since a translation takes one spin's atoms to the other's, which makes the two spins' bands the same at every k-point. Of the orders that were searched, the best altermagnet lies within 1 meV per Ir of it, which is too close to rank. That compares the best order of each sort on the structure and k-points of the search's rougher runs, and so leaves out what each gains by relaxing.", "The remaining notes are on the crystal's structure and ground state.", "Another structure of this formula, one from OQMD in space group Cmmm, lies 14 meV per atom below the crystal.", "Another structure of this formula, one from the Materials Project in space group P-62m, lies 7 meV per atom below the crystal.", "Without a U, the gap in r²SCAN of a compound with moments on an open d shell can be several times too narrow.", "The moments vanish in a run with spin–orbit coupling, so the magnetic order that is given may exist only without it."]}}